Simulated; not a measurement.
{"fragment": "Cu(CF3C(O)CC(CF3)O)(hfac)", "formula": "CuC10HO4F12", "abbreviations": {"hfac": "hexafluoroacetylacetonate, C5HO2F6"}, "face": "θ-CuAl₂(001)", "about": "Part of a network of reactions for the thermal atomic layer deposition of CuAl2 on itself. The slab was cut from the crystal at rev-vdW-DF2's lattice (a = 6.044, c = 4.870 Å), and is 7.1 Å thick, with its lowest 55% of atoms held and Al outermost. In rev-vdW-DF2 it had the lowest surface energy of 29 endings of 9 low-index faces that aren't polar, each in its smallest cell, at chemical potentials midway between those of the film's equilibria with its two neighbouring solids. In rev-vdW-DF2's tests of this slab with Cl, CO and an adatom, a finer k-mesh than the energies' moved an energy of adsorption by up to 0.07 eV (5.8%), a wider cell (where the site was the same) by 0.02 eV (1.8%), and more held layers by 0.10 eV (8.0%), where the percentages are of those energies' mean size. The film is taken to be this form of the crystal, though it may grow in another, or be amorphous.", "method": "Plane-wave PAW DFT. rev-vdW-DF2 made the structures and vibrations, from starts that learned potentials proposed, and r²SCAN+rVV10, optB88-vdW and RPBE are single points on those structures. optB88-vdW is close kin to rev-vdW-DF2, so their agreement shows little, and RPBE has no dispersion, so it binds large fragments too weakly. A star marks what is adsorbed. Each fragment is alone in its cell on a clean face, where a film that grows is crowded and rough. Energies are electronic, with no zero-point energy unless they say so. The slab is Al80Cu30, with its lowest 60 atoms held, in a cell of 1.83 nm² by 25 Å, with a dipole correction. Its k-mesh is 2×2 shifted for structures and 3×3 for energies, which are extrapolated from a Gaussian smearing of 0.2 eV. Each energy had a search for lower electronic states. rev-vdW-DF2's also tested for a magnet, and the other methods have spin only where it found one. Free molecules and solids were relaxed in rev-vdW-DF2 too, in cells and meshes of their own, and each method has one cutoff for them and the slab. Atoms count as bonded within 1.22 times the sum of their covalent radii plus 0.1 Å, and hollows of different stacking aren't told apart. Wavenumbers are with the slab held still, so by the reduced mass the stretch of a bond to one of its atoms is too low, by up to about half where that atom is much the lighter.", "search": "The learned potential PET-MAD relaxed 112 starts, which were made by docking it at random sites. It then tried 96 changes to the lowest. Another learned potential relaxed 144 more starts. DFT relaxed 4 of the proposed structures.", "known_errors": ["Against 9 binding energies of H, O and small molecules on Ru, Rh and Ir, derived from measurements, the mean absolute error was 0.33 eV (29% of the mean size) in rev-vdW-DF2, 0.49 (43%) in r²SCAN+rVV10, 0.33 (29%) in optB88-vdW and 0.29 (25%) in RPBE. In rev-vdW-DF2, all of them were too strong. RPBE's error is mostly that of NH₃ and two alkanes, which it binds too weakly or not at all. In rev-vdW-DF2, 7 differences between them of over 0.2 eV (0.61 on average) were 25% off, and 100% had the right sign. So rev-vdW-DF2 missed our pass mark (0.2 eV and 25%, with differences under 50% off and 85% right in sign). Trends between faces are barely tested. No measured case had a halogen, a precursor or a large ligand, or was on Mo or a compound.", "In all 26 whole reactions that were checked against tabulated enthalpies (of metal halides, carbonyls and RuO₄), all four methods put the way from the gaseous precursor to the film too far uphill, by a mean 1.6 to 1.9 eV a molecule (47% to 57% of the mean size). Their spread doesn't show this error, and how it's shared among the steps is unknown.", "A random 75 early fragments were searched again, about three times as hard and from another seed. In rev-vdW-DF2 that found a state over 0.1 eV lower (3% of a mean formation energy) in 6 of them, by at most 0.8 eV. The larger ones among them had had about 50 to 65 starts on PET-MAD, where later ones have 112."], "first_starts_that_became_something_else_on_PET-MAD": {"Cu(CF2C(O)CC(CF3)O)(hfac)* + F*": 10, "Cu(CF2C(O)CHC(CF3)O)(CF3C(O)CC(CF3)O)* + F*": 8, "Cu(CF3C(O)CC(CF3)O)* + hfac*": 8, "Cu(CF3C(O)CC(CF3)O)(CF3C(O)CHC(CF)O)* + 2 F*": 5, "others": 29}, "formation_energy_eV": {"reaction": "Cu(solid) + 4 H2O(g) + 10 CH4(g) + 12 HF(g) → Cu(CF3C(O)CC(CF3)O)(hfac)* + 29.5 H2(g)", "rev-vdW-DF2": 15.16, "r²SCAN+rVV10": 16.37, "optB88-vdW": 14.1, "RPBE": 21.28, "range": "7.18 eV, 43% of their mean size (2.27 eV without RPBE)", "signs": "agree"}, "in_rev-vdW-DF2": {"bonded": "Cu to 3 Al and 1 Cu; O to 1 Al (×2); C to 1 Al (×2); O to 2 Al (×2)", "bonds_to_the_slab_Å": {"Cu1–Al(s)": [2.47, 2.63, 2.89], "Cu1–Cu(s)": [2.65], "O2–Al(s)": [1.83], "C6–Al(s)": [2.17], "O7–Al(s)": [1.81], "O16–Al(s)": [1.87, 1.87], "C18–Al(s)": [2.0], "O20–Al(s)": [1.95, 1.97]}, "own_bonds_Å": {"Cu1–O2": 2.18, "O2–C3": 1.36, "C3–C4": 1.35, "C4–C6": 1.48, "Cu1–O7": 2.18, "C6–O7": 1.44, "C6–C8": 1.53, "C8–F9": 1.37, "C8–F10": 1.35, "C8–F11": 1.36, "C3–C12": 1.51, "C12–F13": 1.36, "C12–F14": 1.35, "C12–F15": 1.37, "Cu1–C17": 2.02, "O16–C17": 1.52, "C17–C18": 1.46, "C18–C19": 1.35, "C19–O20": 1.44, "C19–C21": 1.5, "C21–F22": 1.38, "C21–F23": 1.36, "C21–F24": 1.34, "C17–C25": 1.51, "C25–F26": 1.36, "C25–F27": 1.35, "C25–F28": 1.36}, "bader_charge_e": -5.34, "bader_charges_e": {"Cu1": 0.18, "O2": -1.34, "C3": 0.53, "C4": -0.02, "C6": 0.01, "O7": -1.28, "C8": 1.69, "F9": -0.67, "F10": -0.62, "F11": -0.64, "C12": 1.72, "F13": -0.62, "F14": -0.63, "F15": -0.64, "O16": -1.43, "C17": 0.19, "C18": -0.56, "C19": 0.39, "O20": -1.43, "C21": 1.74, "F22": -0.62, "F23": -0.62, "F24": -0.62, "C25": 1.73, "F26": -0.62, "F27": -0.63, "F28": -0.63}, "work_function_eV": {"clean": 4.06, "with_it": 5.04}, "d_band_centre_of_the_bonded_atoms_when_clean_eV": -3.81, "largest_move_of_a_slab_atom_Å": 0.56, "poses_and_their_eV_above_it_on_the_structures_mesh": [["Cu to 3 Al and 1 Cu; O to 1 Al (×2); C to 1 Al (×2); O to 2 Al (×2)", 0.0], ["Cu to 4 Al and 1 Cu; O to 1 Al (×3); C to 1 Al (×2); O to 2 Al", 0.21], ["Cu to 3 Al; O to 1 Al (×3); C to 1 Al (×3); O to 2 Al", 0.38], ["Cu to 4 Al and 1 Cu; O to 1 Al (×3); C to 1 Al (×2); F to 1 Al; O to 2 Al", 0.39]], "structure_Å": "Cu1 0.00 0.00 1.65; O2 0.81 2.02 1.79; C3 1.72 2.30 2.76; C4 2.85 1.60 2.96; H5 3.53 1.93 3.75; C6 3.22 0.38 2.20; O7 2.11 -0.49 1.90; C8 4.20 -0.42 3.05; F9 4.61 -1.58 2.46; F10 3.67 -0.78 4.25; F11 5.32 0.31 3.31; C12 1.30 3.43 3.67; F13 0.28 3.05 4.47; F14 2.30 3.87 4.45; F15 0.84 4.50 2.95; O16 -2.66 -1.02 1.16; C17 -1.96 -0.09 2.14; C18 -2.19 1.30 1.77; C19 -2.45 2.51 2.29; O20 -2.47 3.62 1.37; C21 -2.97 3.01 3.61; F22 -4.30 3.37 3.46; F23 -2.33 4.14 4.02; F24 -2.90 2.10 4.58; C25 -2.27 -0.69 3.50; F26 -3.58 -0.56 3.85; F27 -1.52 -0.12 4.47; F28 -2.01 -2.03 3.51; Cu(s) -0.05 0.12 -1.00; Al(s) 1.28 2.01 0.03; Al(s) -1.15 -1.71 0.30; Al(s) 1.85 -1.28 0.29; Al(s) 3.99 0.97 0.26; Al(s) -4.07 -0.72 -0.03; Al(s) -1.91 1.50 -0.20; Al(s) -4.06 3.79 0.22; Al(s) -1.15 4.33 0.12"}, "run_times": ["a search for a fragment's poses with the learned potential PET-MAD (138 atoms): 2,937 s on 16 vCPUs (AMD EPYC).", "relaxations with a learned potential, and not DFT (138 atoms): 72 s on one shared H100.", "rev-vdW-DF2 relaxation of a slab, 5 runs (110 to 138 atoms): 31 to 596 s each on 16 vCPUs (AMD EPYC).", "rev-vdW-DF2 single point on a slab, with a search for lower electronic states, 3 runs (110 to 138 atoms): 31 to 300 s each on 16 vCPUs (AMD EPYC).", "r²SCAN+rVV10 single point on a slab, with a search for lower electronic states, 2 runs (110 to 138 atoms): 165 to 272 s each on 16 vCPUs (AMD EPYC).", "optB88-vdW single point on a slab, with a search for lower electronic states, 2 runs (110 to 138 atoms): 66 to 130 s each on 16 vCPUs (AMD EPYC).", "RPBE single point on a slab, with a search for lower electronic states, 2 runs (110 to 138 atoms): 41 to 83 s each on 16 vCPUs (AMD EPYC).", "rev-vdW-DF2 force constants of an adsorbate by finite differences in the DFT code, 5 runs (138 atoms): 773 to 1,073 s each on 16 vCPUs (AMD EPYC)."]}